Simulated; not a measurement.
{"material": "amorphous Si₈₁K₁₃Ti₆ oxide", "nominal_atomic_percent": {"K": 4.63, "O": 64.35, "Si": 28.88, "Ti": 2.14}, "how_its_cells_were_made": "The learned potential PET-MAD-S 1.6 cooled 6 melts of about 100 atoms (starting temperature 4100 to 4500 K) at 90 to 98 K/ps, with its pressure corrected to DFT's, to 45% of their starting temperature, and then to 300 K in a few ps. VASP, in r²SCAN+rVV10 without spin, then relaxed each glass's atoms and volume at 0 K. Springs kept the hot anions from pairing. So fast a quench leaves more disorder than a real glass has, and the composition may really crystallise or unmix.", "cell": "Number 4 of 6. One cell's values scatter about the glass's.", "atoms_in_the_cell": {"K": 4, "O": 64, "Si": 28, "Ti": 3}, "structure": {"method": "A learned potential's quench, last relaxed in r²SCAN+rVV10 by our DFT code.", "cubic_cell_side_angstrom": 11.447, "positions_angstrom": {"K": [[6.13, 1.96, 11.15], [1.07, 11.1, 10.07], [1.92, 3.96, 4.4], [10.32, 2.97, 5.35]], "O": [[5.33, 8.61, 8.65], [3.86, 9.81, 10.46], [2.54, 8.88, 5.28], [3.21, 2.41, 11.05], [3.93, 2.64, 2.13], [1.6, 10.93, 3.81], [6.35, 8.2, 6.28], [3.25, 6.44, 4.44], [10.15, 10.08, 7.55], [10.53, 7.31, 7.28], [4.14, 0.32, 0.76], [1.98, 4.73, 11.04], [4.69, 4.59, 3.51], [5.4, 2.52, 4.55], [10.3, 0.06, 5.4], [8.65, 2.53, 2.52], [1.6, 7.93, 3.01], [3.18, 10.1, 8.03], [3.96, 9.81, 3.4], [5.55, 1.77, 7.11], [0.35, 2.18, 3.5], [5.36, 11.28, 8.93], [3.55, 3.19, 6.35], [7.97, 8.31, 8.45], [2.57, 3.57, 8.79], [8.59, 1.75, 6.72], [11.14, 8.97, 5.35], [8.04, 0.28, 1.35], [10.78, 8.6, 9.89], [0.04, 8.81, 1.07], [0.99, 6.75, 5.42], [5.93, 4.29, 6.42], [8.39, 9.56, 5.27], [0.19, 5.45, 1.36], [2.59, 1.19, 7.82], [7.84, 0.58, 4.09], [7.72, 3.86, 8.3], [8.24, 5.6, 6.46], [10.13, 4.09, 11.11], [4.76, 7.25, 2.57], [1.75, 1.16, 1.37], [7.39, 1.35, 8.95], [9.8, 2.51, 9.03], [7.6, 7.09, 4.33], [0.95, 3.06, 6.67], [2.49, 9.69, 1.13], [6.39, 6.25, 8.13], [9.83, 6.95, 0.16], [1.05, 10.8, 6.79], [5.2, 9.4, 1.24], [3.43, 11.27, 5.66], [6.36, 9.14, 3.69], [8.97, 5.09, 1.7], [0.65, 2.51, 10.34], [9.41, 9.9, 0.13], [6.55, 4.02, 2.17], [9.99, 1.21, 11.24], [10.58, 11.38, 2.0], [6.13, 1.65, 2.38], [1.96, 7.22, 0.46], [2.78, 5.41, 2.06], [7.06, 11.03, 6.92], [10.04, 6.48, 4.8], [8.34, 4.55, 4.12]], "Si": [[5.33, 3.08, 2.97], [5.1, 8.84, 2.76], [7.2, 8.55, 4.93], [8.42, 2.38, 8.18], [10.32, 8.52, 11.45], [7.04, 4.98, 7.35], [10.99, 7.4, 5.73], [3.24, 1.65, 1.06], [2.09, 3.31, 10.28], [1.55, 8.43, 1.47], [7.65, 1.23, 2.63], [2.88, 10.27, 4.49], [10.15, 5.4, 0.67], [1.74, 5.67, 0.86], [10.48, 2.61, 10.49], [2.09, 7.53, 4.53], [9.53, 11.41, 0.81], [4.48, 9.92, 8.98], [11.07, 10.36, 6.2], [2.31, 2.78, 7.36], [6.35, 0.61, 7.91], [8.1, 4.06, 2.59], [5.11, 2.93, 6.07], [8.53, 5.93, 4.91], [2.58, 11.24, 7.04], [3.97, 5.92, 3.08], [6.52, 7.85, 7.86], [3.95, 10.17, 0.57]], "Ti": [[8.42, 11.43, 5.67], [9.77, 8.53, 8.36], [0.63, 0.71, 2.79]]}}, "density": {"method": "The volume that VASP's r²SCAN+rVV10 gave after the learned potential's quench.", "known_error": "It was 4% from the measured density (root mean square) in 45 oxide glasses and dense films.", "g_per_cm3": 2.34}, "thermal_conductivity": {"method": "Calculated by the harmonic theory of Allen and Feldman, in r²SCAN+rVV10 without spin, by our plane-wave PAW DFT code. That relaxed the cell's atoms again at its volume, to 0.003 eV/Å, and found its force constants by perturbation theory, at 500 eV and Γ. They were interpolated to 4×4×4 wavevectors, with the long-ranged forces of the Born charges. A mode's diffusivity sums its couplings to the others by the heat flux, and we gave that sum's delta function a Gaussian's standard deviation of 1.4 meV, which is four spacings of the lower half of the modes. The modes have Bose–Einstein statistics, and the structure is frozen at every temperature. Anharmonicity, the long free paths of sound waves, any electrons' heat and a film's interfaces are left out.", "known_error": "It usually reads low, and it failed its check on films. For about 55 bulk oxide glasses at room temperature, it gave a median 0.8 of the measured value, and 0.65 to 1.1 for eight in ten. About a quarter of those were measured as diffusivities, which we multiplied by our own heat capacities. For 19 oxide and nitride films the median was 0.8 too, but that range was 0.5 to 1.6, and it predicted the changes between one laboratory's films no better than assuming none. In–Zn and In–Ga–Zn oxides read 0.45 to 0.75, and no oxide of Hf or Zr could be checked. Other temperatures are nearly unchecked, and the cold values can be much lower still, as Si₃N₄'s was at 100 K.", "at_300_k_w_per_m_k": 0.861, "along_x_y_and_z_at_300_k_w_per_m_k": [0.808, 0.964, 0.81], "by_temperature_w_per_m_k": {"100 K": 0.437, "150 K": 0.604, "200 K": 0.718, "250 K": 0.799, "300 K": 0.861, "400 K": 0.945, "500 K": 0.998, "600 K": 1.03}}, "dielectric_response": {"method": "Perturbation theory in r²SCAN+rVV10 by our DFT code, on a shifted 2×2×2 mesh, with the ions' part from the harmonic modes at Γ. One soft mode can dominate that part in a cell.", "known_error": "These weren't themselves checked against measurements. In 356 oxide cells both constants were a median 2% above those of a method in VASP, whose static constant erred by about 25% against measured oxides. That one was 1.6 to 1.8 times too high for five of nine films with much La or Zr, and only 0.4 to 0.6 of the four highest measured constants, those of Nb₂O₅, SrTa₂O₆, LaLuO₃ and a bismuth borate.", "electronic_dielectric_constant": 2.3, "static_dielectric_constant": 5.08, "mean_born_charges_e": {"K": 1.2, "O": -1.68, "Si": 3.29, "Ti": 3.58}}, "run_times": ["r²SCAN+rVV10 relaxation, perturbation theory with a field and Allen–Feldman sums in our DFT code (99 atoms): 429 s on 16 vCPUs (AMD EPYC)."]}